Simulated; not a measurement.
{"formula": "Y5ZnSe4", "space_group": "I4/m", "property": "electric field gradients and quadrupole couplings", "method": {"name": "r²SCAN", "program": "dft", "known_error": "In our tests on 74 crystals, 83 quadrupole couplings of various elements lay typically 10% from the measured ones, and within 25% four times in five, though small ones can be far off."}, "notes": ["The gradients are for atoms at rest. Vzz is the tensor's principal value of largest size. A coupling is the size of eQVzz/h, for the isotope's tabulated quadrupole moment Q (Stone, IAEA, INDC(NDS)-0833, 2021). A site's number counts its element's sites in the structure's order."], "caution": "Some of these results are doubtful; see the notes after them.", "values": {"sites": {"Y1": {"Vzz_1e21_V_per_m2": -8.21, "asymmetry": 0.0}, "Y2": {"Vzz_1e21_V_per_m2": -4.36, "asymmetry": 0.11}, "Zn": {"Vzz_1e21_V_per_m2": -0.42, "asymmetry": 0.0, "Vzz_axis": "along c (towards a neighbouring Y)", "isotope": "67Zn", "quadrupole_coupling_size_MHz": 1.25, "highest_NQR_line_MHz": 0.375}, "Se": {"Vzz_1e21_V_per_m2": 2.64, "asymmetry": 0.78}}}, "structure": {"cell": {"a": 9.167, "c": 5.784}, "sites": [["Y", "2a", 0, 0, 0], ["Y", "8h", 0.2087, 0.4025, 0], ["Zn", "2b", 0, 0, 0.5], ["Se", "8h", 0.0963, 0.6964, 0]], "relaxed_in": "r²SCAN", "starting_structure": "a calculated one from the Alexandria database"}, "ground_state": {"method": "r²SCAN", "program": "dft", "energy_above_hull_meV_per_atom": 0, "magnetic_order": "none"}, "notes_on_the_results": {"notes": ["At Y1, Y2 and Se, a coarser mesh of k-points may change the gradient by up to a quarter, or by 0.04 × 10²¹ V/m² where it is small."]}, "run_times": {"this_property": ["r²SCAN single point with electric field gradients, 2 runs (10 atoms): 13 s (768 k-points) and 24 s (2,048 k-points) on 16 vCPUs (AMD EPYC)."]}}